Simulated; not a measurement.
{"material": "amorphous As₂₃S₇₇", "nominal_atomic_percent": {"As": 23.0, "S": 77.0}, "how_its_cells_were_made": "A learned potential (a NEP) cooled 6 melts of about 100 atoms (starting temperature 1200 K) at 0.7 K/ps, under 0.3 GPa, and another, PET-MAD, annealed them. VASP, in r²SCAN+rVV10 without spin, then relaxed each glass's atoms and volume at 0 K. The melts were cooled under a load, which was chosen to bring six trial glasses near their measured densities. So fast a quench leaves more disorder than a real glass has, and the composition may really crystallise or unmix.", "cell": "Number 2 of 6. One cell's values scatter about the glass's.", "atoms_in_the_cell": {"As": 24, "S": 79}, "structure": {"method": "A learned potential's quench, last relaxed in r²SCAN+rVV10 by our DFT code.", "cubic_cell_side_angstrom": 14.031, "positions_angstrom": {"As": [[13.93, 7.36, 14.01], [9.8, 5.41, 13.95], [11.75, 3.21, 2.97], [9.65, 3.0, 7.5], [5.9, 10.86, 10.01], [7.12, 7.59, 12.98], [11.91, 10.45, 13.47], [12.91, 0.69, 10.26], [6.02, 4.35, 10.93], [2.13, 12.8, 7.25], [8.26, 10.81, 13.72], [6.88, 1.61, 6.2], [1.46, 6.04, 10.76], [4.29, 2.68, 8.82], [2.42, 12.45, 4.08], [5.36, 7.19, 6.73], [3.14, 5.7, 13.83], [12.14, 7.68, 5.75], [2.42, 7.61, 3.38], [11.52, 1.99, 6.07], [6.73, 2.49, 2.52], [11.56, 3.73, 11.42], [13.68, 10.01, 4.3], [4.57, 13.39, 11.29]], "S": [[7.47, 1.43, 9.69], [7.96, 2.94, 10.88], [13.58, 4.13, 12.47], [2.07, 13.56, 11.42], [8.21, 12.89, 7.45], [14.02, 6.38, 6.17], [3.85, 12.25, 5.75], [13.26, 5.12, 0.18], [0.71, 1.55, 3.08], [9.92, 4.53, 3.25], [13.54, 0.16, 8.04], [2.51, 9.42, 2.0], [2.57, 0.97, 4.04], [10.69, 0.3, 10.01], [11.46, 5.84, 10.51], [1.92, 0.98, 10.07], [7.53, 5.59, 13.95], [5.92, 0.67, 1.36], [1.32, 7.51, 9.0], [1.56, 10.66, 8.01], [9.4, 3.2, 0.38], [2.08, 4.57, 2.97], [10.42, 6.1, 2.05], [11.8, 8.25, 0.02], [1.44, 2.99, 1.82], [8.69, 9.88, 11.59], [12.53, 9.97, 10.12], [13.75, 6.41, 8.19], [11.21, 2.4, 0.83], [9.09, 7.91, 11.86], [2.37, 3.83, 8.3], [12.78, 9.77, 6.36], [13.97, 11.28, 10.84], [2.45, 1.41, 5.95], [11.28, 11.19, 9.04], [8.09, 0.37, 12.79], [4.55, 9.04, 9.57], [11.86, 13.9, 6.98], [3.26, 6.36, 6.31], [0.17, 7.62, 11.81], [0.01, 12.69, 1.3], [4.74, 12.7, 9.15], [9.18, 9.18, 5.12], [6.38, 1.4, 13.55], [13.17, 3.21, 5.96], [8.5, 14.03, 5.77], [7.38, 13.7, 11.07], [5.01, 11.29, 12.07], [1.76, 10.69, 10.02], [8.64, 7.22, 4.98], [5.77, 4.45, 8.7], [4.38, 2.81, 11.09], [9.86, 5.82, 9.22], [4.47, 3.8, 0.06], [3.33, 8.75, 0.21], [5.58, 1.88, 4.38], [5.6, 8.32, 4.74], [3.59, 6.38, 11.7], [10.23, 11.26, 0.73], [4.57, 7.21, 0.78], [2.12, 0.48, 13.4], [7.13, 11.19, 6.92], [4.97, 3.97, 2.09], [10.78, 1.44, 4.0], [7.79, 8.89, 0.72], [13.53, 10.73, 1.06], [8.16, 3.43, 5.86], [3.1, 4.32, 6.41], [4.46, 9.13, 7.52], [0.67, 12.55, 5.46], [8.51, 9.68, 7.04], [0.61, 6.12, 3.07], [1.69, 9.06, 4.92], [12.51, 8.19, 3.56], [10.42, 12.37, 10.55], [2.02, 12.95, 0.63], [6.92, 7.08, 3.79], [12.64, 2.87, 9.62], [10.54, 5.08, 7.42]]}}, "density": {"method": "The volume that VASP's r²SCAN+rVV10 gave after the learned potential's quench.", "known_error": "It was about 4% under the measured density in 32 chalcogenide glasses and films.", "g_per_cm3": 2.6}, "thermal_conductivity": {"method": "Calculated by the harmonic theory of Allen and Feldman, in r²SCAN+rVV10 without spin, by our plane-wave PAW DFT code. That relaxed the cell's atoms again at its volume, to 0.003 eV/Å, and found its force constants by perturbation theory, at 300 eV and Γ. They were interpolated to 4×4×4 wavevectors, with the long-ranged forces of the Born charges. A mode's diffusivity sums its couplings to the others by the heat flux, and we gave that sum's delta function a Gaussian's standard deviation of 0.56 meV, which is four spacings of the lower half of the modes. The modes have Bose–Einstein statistics, and the structure is frozen at every temperature. Anharmonicity, the long free paths of sound waves, any electrons' heat and a film's interfaces are left out.", "known_error": "It usually reads low, and it failed its check on changes. For about 35 chalcogenide glasses and films at room temperature, it gave a median of about 0.75 of the measured value, and 0.6 to 1.15 for eight in ten. Most bulk selenides read about 0.7, as did Ge₂Sb₂Te₅, the best-measured film, while one laboratory's films and two Te-rich glasses mostly read high. It followed the changes among bulk Ge–Ga–Se glasses, but among like tellurides it did worse than assuming none. Other temperatures are unchecked, and many such glasses soften or crystallise below 600 K.", "at_300_k_w_per_m_k": 0.172, "along_x_y_and_z_at_300_k_w_per_m_k": [0.156, 0.173, 0.189], "by_temperature_w_per_m_k": {"100 K": 0.15, "150 K": 0.162, "200 K": 0.168, "250 K": 0.171, "300 K": 0.172, "400 K": 0.174, "500 K": 0.175, "600 K": 0.176}}, "dielectric_response": {"method": "Perturbation theory in r²SCAN+rVV10 by our DFT code, on one shifted k-point, with the ions' part from the harmonic modes at Γ. One soft mode can dominate that part in a cell.", "known_error": "These weren't checked against measurements, and defect levels in a quenched cell's gap can inflate them. In 99 chalcogenide cells the electronic constant was a median 6% above that of a method in VASP, and the static one 9%.", "electronic_dielectric_constant": 5.79, "static_dielectric_constant": 7.61, "mean_born_charges_e": {"As": 1.88, "S": -0.57}}, "run_times": ["r²SCAN+rVV10 relaxation, perturbation theory with a field and Allen–Feldman sums in our DFT code (103 atoms): 697 s on 16 vCPUs (AMD EPYC)."]}